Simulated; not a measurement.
{"series": "The resistivity of foreign atoms between the sites of Pd2Al3", "what_changes": "the foreign element", "about": "These values are gathered from the members' own records, and the series may have further members that aren't given here. A pair of members is compared in the methods that have both. The methods disagree on it if two put it in opposite orders, each by more than any stated margin, and it's otherwise too close to tell if one is within that margin. Signs are counted likewise. A percentage is null where the mean size is within the margin. Agreement between methods doesn't show that they're right.", "quantities": [{"quantity": "the added resistivity in the dilute limit, in µΩ·cm per at.%, as a mean over directions", "methods_and_checks": ["The cold residual resistivity of a lone relaxed defect, by plane-wave PAW DFT, with no spin–orbit coupling. This method passed its lab check on elemental metals. The main method differed from the measured residual resistivities of 67 solutes and vacancies, in 12 elemental metals, by 30% on average, where our limit for passing is 35%. The 6 vacancies were off by a factor of 1.6 on average (5 too high), and the 12 solutes in cobalt by a factor of 1.6 on average (11 too low). The worst was a magnetic solute, too low by a factor of 4.9 in r²SCAN, but within a quarter in three other functionals. The main method differed from 6 less certain values, among them Ru's only two, by a factor of 2.3 on average. We found no measurement for Rh, Ir or a compound."], "members": [{"member": "C", "note": "Another form lies within 0.04 eV, and may be the real one.", "r²SCAN": 32.6, "PBEsol": 30.9, "RPBE": 30.5, "LAK": 33.4}, {"member": "N as an extra atom that has pushed Pd off its site", "note": "A host atom has moved 3.11 Å from its site, so the method is less reliable for it.", "r²SCAN": 33.8, "PBEsol": 32.8, "RPBE": 32.3, "LAK": 34.0}, {"member": "O as an extra atom that has pushed Pd off its site", "note": "A host atom has moved 3.06 Å from its site, so the method is less reliable for it.", "r²SCAN": 28.6, "PBEsol": 27.9, "RPBE": 27.3, "LAK": 28.7}, {"member": "Cl begun between the sites, with a host atom displaced", "note": "A host atom has moved 3.13 Å from its site, so the name says only how the defect began, and the method is less reliable for it.", "r²SCAN": 32.4, "PBEsol": 31.9, "RPBE": 31.1, "LAK": 32.1}], "agreement": {"margin": 0.1, "all methods": {"on_each_member's_sign": {"agree": 4, "disagree": 0}, "on_each_pair's_order": {"agree": 5, "disagree": 1}}, "PBEsol against r²SCAN": {"on_each_member's_sign": {"agree": 4, "disagree": 0}, "on_each_pair's_order": {"agree": 5, "disagree": 1}, "mean_difference": -0.975, "mean_absolute_difference_as_percent_of_the_mean_size": 3.1, "mean_absolute_difference_in_changes_between_members_as_percent_of_their_mean_size": 24.7}, "RPBE against r²SCAN": {"on_each_member's_sign": {"agree": 4, "disagree": 0}, "on_each_pair's_order": {"agree": 5, "disagree": 1}, "mean_difference": -1.55, "mean_absolute_difference_as_percent_of_the_mean_size": 4.9, "mean_absolute_difference_in_changes_between_members_as_percent_of_their_mean_size": 16.5}, "LAK against r²SCAN": {"on_each_member's_sign": {"agree": 4, "disagree": 0}, "on_each_pair's_order": {"agree": 6, "disagree": 0}, "mean_difference": 0.2, "mean_absolute_difference_as_percent_of_the_mean_size": 1.1, "mean_absolute_difference_in_changes_between_members_as_percent_of_their_mean_size": 21.5}}}]}